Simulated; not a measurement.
{"formula": "AgAu", "space_group": "Pmmn", "property": "plasma frequency and Fermi velocity", "method": {"name": "r²SCAN", "program": "The DFT code and BoltzTraP2 26.3.1", "known_error": "In our tests on 28 metals, its plasma frequencies missed the measured ones by 13% in the median and were mostly too high, most of all in the magnets Fe and FeSn, at 1.7 and 2.6 times the measured."}, "notes": ["BoltzTraP2 interpolated the bands from 1176 irreducible k-points. The sums over the Fermi surface are at 300 K, without spin–orbit coupling. The plasma frequency is Drude's, unscreened. All electrons are taken to have one mean free path λ, which isn't calculated. Correlations that make electrons heavier are left out."], "structure": {"origin_choice": 2, "cell": {"a": 2.884, "b": 4.806, "c": 5.027}, "sites": [["Ag", "2a", 0.25, 0.25, 0.0866], ["Au", "2b", 0.25, 0.75, 0.4113]], "relaxed_in": "r²SCAN", "starting_structure": "a calculated one from the Alexandria database"}, "values": {"plasma_frequency_eV": 8.42, "rms_fermi_velocity_1e5_m_per_s": 13.3, "resistivity_times_mean_free_path_1e-16_ohm_m2": 9.42, "lowest_plasma_frequency_eV": 7.8, "highest_plasma_frequency_eV": 9.09, "resistivity_times_mean_free_path_along_best_axis_1e-16_ohm_m2": 8.05, "resistivity_times_mean_free_path_along_worst_axis_1e-16_ohm_m2": 10.7}, "measured": ["Measured on Au0.5Ag0.5 (alloy, Fm-3m): plasma energy 9.02 eV (film, Drude term of a Drude plus two-critical-point model)."], "ground_state": {"method": "r²SCAN", "program": "dft", "energy_above_hull_meV_per_atom": 26, "magnetic_order": "none"}, "notes_on_the_results": {"notes": ["The plasma frequency is 9.09 eV along a, 8.31 along b and 7.80 along c, with a root mean square of 8.42. On their own k-mesh, these sums have 0.27 states per eV and atom at the Fermi level.", "The resistivity times λ is 8.05 × 10⁻¹⁶ Ω m² along a, 9.93 along b and 10.7 along c, with a harmonic mean of 9.42.", "The remaining notes are on the crystal's structure and ground state.", "The crystal lies 26 meV per atom above another structure of this formula, one built by analogy with a form of CuAu, in space group P4/mmm."]}, "run_times": {"this_property": ["r²SCAN single point with band energies, 4 runs (4 atoms, 600 k-points): from 18 s (bands at 184 k-points) to 29 s (bands at 320 k-points) on 4 vCPUs (Intel Xeon), summing to 94 s.", "r²SCAN single point with band energies (4 atoms, 600 k-points, bands at 1,176 k-points): 5 s on 16 vCPUs (AMD EPYC).", "BoltzTraP2, band interpolation and Boltzmann transport, 3 runs (4 atoms, 4 bands): from 8 s (470 irreducible k-points) to 17 s (1,176 irreducible k-points) on 4 vCPUs (AMD EPYC), summing to 34 s.", "Together these used 9.9 vCPU-minutes."]}}